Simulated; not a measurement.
{"formula": "Ca2PdAg3", "space_group": "Cm", "property": "optical response and colour of a metal", "method": {"name": "r²SCAN", "program": "dft", "known_error": "In our tests on 21 metals, its reflectance near 633 nm missed the measured one by 4 percentage points in the median, but by 19 to 28 in copper, TiN and AuAl₂, and in an earlier test by 38 in VN."}, "notes": ["The spectrum is that of independent particles, without local fields or spin–orbit coupling. The free electrons' damping isn't calculated, but taken as 0.1 eV. The transitions between bands are smeared by 0.1 eV, and their lifetimes, which would smooth peaks and dips, are left out.", "A reflectance is a flat surface's at normal incidence, and the colour is that of its mirror reflection in daylight. They and ε are means over polarisations. The film is free-standing and has that mean ε, and the sunlight is AM1.5G. The sphere is far smaller than the wavelength, and a value for a range is a mean over photon energy.", "r²SCAN puts the filled d bands of Ag too high, so any transitions from them begin too low, in a true metal by some tenths of an eV.", "The lowest plasmon is taken as the first energy at which ε₁ rises through zero with an ε₂ under 2, or under 5 if that zero is sharp. The strongest peak of energy loss can lie far higher."], "values": {"unscreened_plasma_energy_of_free_electrons_eV": 4.65, "least_unscreened_plasma_energy_over_polarisations_eV": 4.18, "polarisation_of_plasmon_and_onset": "in the direction in which the crystal conducts best", "lowest_plasmon_eV": 7.97, "interband_onset_eV": null, "reflectance_percent": {"450 nm": 52, "550 nm": 64, "633 nm": 67, "650 nm": 66}, "permittivity_at_633_nm": {"ε1": -11, "ε2": 14}, "interband_ε2": {"0.5 eV": 57, "0.75 eV": 27, "1 eV": 20, "1.25 eV": 18, "1.5 eV": 19, "2 eV": 13, "3 eV": 6.1, "5 eV": 3.5}, "plasmonic_quality_−ε1/ε2_at_633_nm": 0.75, "colour_CIELAB": {"L*": 84, "a*": 0, "b*": 11, "C*": 11}, "sunlight_absorbed_by_an_opaque_piece_percent": 36, "daylight_through_a_10_nm_film_percent": 38, "width_of_hyperbolic_range_eV": 0.0, "absorption_of_a_small_sphere_in_water_um2_per_um3": {"400 to 700 nm": 31, "700 to 1350 nm": 6.4}, "mean_interband_ε2_from_800_to_2500_nm": 24}, "structure": {"cell": {"a": 10.528, "b": 4.498, "c": 7.212, "beta": 128.72}, "sites": [["Ca", "2a", 0, 0, 0], ["Ca", "2a", 0.1051, 0, 0.61], ["Pd", "2a", 0.401, 0, 0.6193], ["Ag", "2a", 0.3945, 0, 0.2218], ["Ag", "2a", 0.7112, 0, 0.0122], ["Ag", "2a", 0.7199, 0, 0.4128]], "relaxed_in": "r²SCAN", "starting_structure": "a calculated one from the Alexandria database"}, "ground_state": {"method": "r²SCAN", "program": "dft", "energy_above_hull_meV_per_atom": 33, "magnetic_order": "none"}, "notes_on_the_results": {"notes": ["The free electrons' plasma energy is 4.65 eV (5.0 along b, 4.8 at 10° from a and 4.2 at 28° from c). The plasmon is given for light polarised in the direction in which the crystal conducts best. With the transitions between bands, the lowest plasmon lies at 7.97 eV, where that polarisation's ε₁ rises through zero and ε₂, with the free electrons' part, is 1.4.", "For light polarised in the direction in which the crystal conducts best, the ε₂ of the transitions between bands is already over 1 at 0.3 eV, the lowest energy that is looked at, so no onset is given. A clear window, in which it stays under 1 just above the plasmon, is looked for only where the plasmon lies under 5 eV.", "At 633 nm, by axis, ε is −14 + 12i at 57° from c, −9.1 + 13i along b and −8.4 + 18i at 18° from a. Depending on the polarisation, the reflectance runs from 63 to 74%, a contrast of 11 points.", "Between 0.5 and 5 eV, a small sphere of it in water absorbs with its most prominent peak at 4.24 eV, where its cross-section for each volume is 97 μm² per μm³ and ε is −2.1 + 3.4i for the polarisation that absorbs most. The sphere's plasmon needs ε₁ near −3.5 and a small ε₂.", "From 5.30 eV to 6.33 eV, ε₁ is negative for one polarisation and positive for another, and that is the widest of several such stretches. But to count as hyperbolic it has to be larger in size than ε₂ in both, and no such range is 0.05 eV wide. Within that stretch it comes nearest at 5.48 eV, where ε is −0.48 + 3.5i along b and 0.40 + 2.9i perpendicular to the ab plane."]}, "run_times": {"this_property": ["r²SCAN single point with independent-particle optics (6 atoms, 450 k-points, 103 bands, k·p interpolation between the k-points): 2.9 min on 4 vCPUs (AMD EPYC)."]}}